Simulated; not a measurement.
{"series": "The Σ59 (553)[1-10] symmetric tilt boundary in fcc crystals", "what_changes": "the crystal", "about": "These values are gathered from the members' own records, and the series may have further members that aren't given here. A pair of members is compared in the methods that have both. The methods disagree on it if two put it in opposite orders, each by more than any stated margin, and it's otherwise too close to tell if one is within that margin. Signs are counted likewise. A percentage is null where the mean size is within the margin. Agreement between methods doesn't show that they're right.", "quantities": [{"quantity": "the boundary's energy, in J/m²", "methods_and_checks": [{"for": ["Ag", "Al", "Au", "Cu", "Ir", "Rh"], "about": "DFT at 0 K in the DFT code, on the lowest form that a search with potentials found, but for any that was set aside. r²SCAN relaxed it, and PBEsol and RPBE are single points, scaled to their own bulk volumes. The parted faces keep the boundary's repeat, with no larger reconstruction, and may keep part of the boundary. This sort missed its lab check, of clean boundaries in metals. The median of three of our higher-energy boundaries stood for a polycrystal. The energies were measured hot, and ours are at 0 K. Works of separation are unchecked."}, {"for": ["Co", "Ni", "Pd", "Pt"], "about": "DFT at 0 K in the DFT code, on the lowest form that a search with potentials found, but for any that was set aside. The parted faces keep the boundary's repeat, with no larger reconstruction, and may keep part of the boundary. This sort missed its lab check, of clean boundaries in metals. The median of three of our higher-energy boundaries stood for a polycrystal. The energies were measured hot, and ours are at 0 K. Works of separation are unchecked."}], "members": [{"member": "Ag", "r²SCAN": 0.474, "PBEsol": 0.577, "RPBE": 0.372}, {"member": "Al", "r²SCAN": 0.596, "PBEsol": 0.516, "RPBE": 0.452}, {"member": "Au", "r²SCAN": 0.349, "PBEsol": 0.483, "RPBE": 0.278}, {"member": "Co"}, {"member": "Cu", "r²SCAN": 0.872, "PBEsol": 0.919, "RPBE": 0.71}, {"member": "Ir", "r²SCAN": 1.549, "PBEsol": 1.669, "RPBE": 1.407}, {"member": "Ni"}, {"member": "Pd"}, {"member": "Pt"}, {"member": "Rh", "r²SCAN": 1.298, "PBEsol": 1.434, "RPBE": 1.167}]}, {"quantity": "the work of separation, in J/m²", "methods_and_checks": [{"for": ["Ag", "Al", "Au", "Cu", "Ir", "Rh"], "about": "DFT at 0 K in the DFT code, on the lowest form that a search with potentials found, but for any that was set aside. r²SCAN relaxed it, and PBEsol and RPBE are single points, scaled to their own bulk volumes. The parted faces keep the boundary's repeat, with no larger reconstruction, and may keep part of the boundary. This sort missed its lab check, of clean boundaries in metals. The median of three of our higher-energy boundaries stood for a polycrystal. The energies were measured hot, and ours are at 0 K. Works of separation are unchecked."}, {"for": ["Co", "Ni", "Pd", "Pt"], "about": "DFT at 0 K in the DFT code, on the lowest form that a search with potentials found, but for any that was set aside. The parted faces keep the boundary's repeat, with no larger reconstruction, and may keep part of the boundary. This sort missed its lab check, of clean boundaries in metals. The median of three of our higher-energy boundaries stood for a polycrystal. The energies were measured hot, and ours are at 0 K. Works of separation are unchecked."}], "members": [{"member": "Ag", "r²SCAN": 1.54, "PBEsol": 1.66, "RPBE": 0.86}, {"member": "Al", "r²SCAN": 1.49, "PBEsol": 1.65, "RPBE": 1.23}, {"member": "Au", "r²SCAN": 1.5, "PBEsol": 1.67, "RPBE": 0.82}, {"member": "Co"}, {"member": "Cu", "r²SCAN": 2.6, "PBEsol": 2.72, "RPBE": 1.78}, {"member": "Ir", "r²SCAN": 4.05, "PBEsol": 4.32, "RPBE": 3.24}, {"member": "Ni"}, {"member": "Pd"}, {"member": "Pt"}, {"member": "Rh", "r²SCAN": 3.68, "PBEsol": 3.97, "RPBE": 2.86}]}, {"quantity": "the excess volume, in Å³/Å²", "methods_and_checks": [{"for": ["Ag", "Al", "Au", "Cu", "Ir", "Rh"], "about": "DFT at 0 K in the DFT code, on the lowest form that a search with potentials found, but for any that was set aside. r²SCAN relaxed it, and PBEsol and RPBE are single points, scaled to their own bulk volumes. The parted faces keep the boundary's repeat, with no larger reconstruction, and may keep part of the boundary. This sort missed its lab check, of clean boundaries in metals. The median of three of our higher-energy boundaries stood for a polycrystal. The energies were measured hot, and ours are at 0 K. Works of separation are unchecked."}, {"for": ["Co", "Ni", "Pd", "Pt"], "about": "DFT at 0 K in the DFT code, on the lowest form that a search with potentials found, but for any that was set aside. The parted faces keep the boundary's repeat, with no larger reconstruction, and may keep part of the boundary. This sort missed its lab check, of clean boundaries in metals. The median of three of our higher-energy boundaries stood for a polycrystal. The energies were measured hot, and ours are at 0 K. Works of separation are unchecked."}], "members": [{"member": "Ag", "r²SCAN": 0.32}, {"member": "Al", "r²SCAN": 0.36}, {"member": "Au", "r²SCAN": 0.35}, {"member": "Co"}, {"member": "Cu", "r²SCAN": 0.25}, {"member": "Ir", "r²SCAN": 0.3}, {"member": "Ni"}, {"member": "Pd"}, {"member": "Pt"}, {"member": "Rh", "r²SCAN": 0.27}]}]}